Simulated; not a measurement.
{"formula": "CsRbHfO3", "space_group": "Cmcm", "property": "effective masses", "method": {"name": "r²SCAN without spin–orbit coupling or phonons, as the bare bands' conductivity masses, averaged over each edge's carriers at 300 K", "program": "The DFT code and BoltzTraP2 26.3.1", "known_error": "We have no test on bands as narrow as its holes', whose masses depend strongly on the functional, and whose real carriers often hop as small polarons, while in our tests the electrons' masses of 12 semiconductors were 8% off HSE06's."}, "notes": ["A carrier's mass is the harmonic mean over directions.", "The distance to the next band is the least at one k-point, among the states within 0.1 eV of the edge.", "Coordinates of k are in the reciprocal axes of the conventional cell.", "The remaining notes are on the crystal's structure and ground state.", "The gap in r²SCAN is typically 20 to 30% too narrow, by our tests."], "caution": "The crystal's structure or ground state is in some doubt; see the notes after the results.", "values": {"electron_mass_mₑ": 0.44, "electron_masses_by_direction_mₑ": {"along b": 0.38, "along a": 0.46, "along c": 0.49}, "electron_density_of_states_mass_mₑ": 0.43, "effective_density_of_conduction_states_at_300_K_per_cm3": 7.1e+18, "conduction_bottom_at": "Γ", "distance_to_the_next_conduction_band_eV": 1.09, "hole_mass_mₑ": 3.1, "hole_masses_by_direction_mₑ": {"along c": 1.2, "along a": 11, "along b": 49}, "hole_density_of_states_mass_mₑ": 6.3, "effective_density_of_valence_states_at_300_K_per_cm3": 4e+20, "valence_top_at": "zone-boundary point k = (0, 1, 0)", "distance_to_the_next_valence_band_eV": 0.0}, "structure": {"cell": {"a": 6.685, "b": 12.963, "c": 5.928}, "sites": [["Cs", "4c", 0, 0.2504, 0.25], ["Rb", "4c", 0, 0.5867, 0.25], ["Hf", "4c", 0, 0.9512, 0.25], ["O", "4c", 0, 0.8032, 0.25], ["O", "8e", 0.1956, 0, 0]], "relaxed_in": "r²SCAN", "starting_structure": "a calculated one, made by putting other elements into a structure from the Materials Project or the Crystallography Open Database and relaxing it with the learned potential PET-OMat"}, "ground_state": {"method": "r²SCAN", "program": "dft", "energy_above_hull_meV_per_atom": 20, "magnetic_order": "none"}, "notes_on_the_results": {"notes": ["The remaining notes are on the crystal's structure and ground state.", "The crystal lies 20 meV per atom above another structure of this formula, one from our own calculations in space group P2_1/m."]}, "run_times": {"this_property": ["r²SCAN single point with band energies, 2 runs (12 atoms, 36 k-points): 14 s (bands at 45 k-points) and 14 s (bands at 35 k-points) on 4 vCPUs (Intel Xeon).", "r²SCAN single point with band energies, 4 runs (12 atoms, 36 k-points): from 14 s (bands at 253 k-points) to 24 s (bands at 233 k-points) on 16 vCPUs (Intel Xeon), summing to 82 s.", "BoltzTraP2, band interpolation and Boltzmann transport (12 atoms, 7 bands, 534 irreducible k-points): 24 s on 4 vCPUs (AMD EPYC).", "Together these used 25 vCPU-minutes."]}}